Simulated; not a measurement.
{"formula": "Ge", "space_group": "P6_3/mmc", "property": "infrared spectrum", "method": {"name": "r²SCAN, from the harmonic vibrations at Γ and the Born charges", "program": "dft", "known_error": "In our tests of r²SCAN on 200 measured infrared and Raman lines of 41 crystals, half of the frequencies were within 1.6% and nine in ten within 7%, soft ones worst, but no intensity was compared with a measurement."}, "caution": "The crystal's structure or ground state is in some doubt; see the notes after the results.", "values": {"infrared_active_lines": 0, "strongest_line_cm-1": null}, "structure": {"cell": {"a": 3.996, "c": 6.603}, "sites": [["Ge", "4f", "1/3", "2/3", 0.063]], "relaxed_in": "r²SCAN", "starting_structure": "a calculated one from the Materials Project"}, "ground_state": {"method": "r²SCAN", "program": "dft", "energy_above_hull_meV_per_atom": 16, "magnetic_order": "none"}, "notes_on_the_results": {"notes": ["In r²SCAN the gap is only 0.10 eV, which is too small for us to rely on the response to a field. So the spectrum's numbers are only as calculated, and none but the number of lines counts as a value.", "By symmetry, the optical modes are A1g + E1g + E2g, seen in Raman spectra alone; and B1g + B2u + E2u, seen in neither.", "No line absorbs infrared light.", "The lines are at their harmonic, transverse frequencies. Stability away from Γ wasn't calculated. Intensities are areas, averaged over directions and for a mole of the formula as it's written. A relative one has the largest as 100, and is null where symmetry forbids the line. A line with no motion named may still stretch bonds.", "The remaining notes are on the crystal's structure and ground state.", "Another structure of this formula, a measured one (COD 9011999) in space group Fd-3m, lies 15 meV per atom below the crystal.", "In r²SCAN, a gap as narrow as this crystal's is often half the real one, or less."]}, "run_times": {"this_property": ["r²SCAN DFPT Γ-point phonons, permittivity and Born charges with their ground state (4 atoms, 600 k-points, 3,240-point k-mesh for the field's response in a reduced basis): 63 s on 16 vCPUs (AMD EPYC)."]}}